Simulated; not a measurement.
{"formula": "CsCo2S2", "space_group": "I4/mmm", "property": "altermagnetism and spin splitting", "method": {"name": "r²SCAN", "program": "dft", "known_error": "Its classing of a given order agreed with a second analysis for all 137 antiferromagnets in our tests, so it is as sure as the calculated order and structure."}, "notes": ["The remaining notes are on the crystal's structure and ground state.", "r²SCAN can give a metal moments that are too large, or that the real one lacks, and can choose the wrong order.", "r²SCAN puts the magnetic metals Cr, Fe and Co too low in energy beside many of their compounds, so this crystal's energy above the hull may be too high."], "caution": "The crystal's structure or ground state is in some doubt; see the notes after the results.", "values": {"is_altermagnet": false, "largest_spin_moment_within_a_sphere_μB": 2.22}, "structure": {"cell": {"a": 3.752, "c": 14.771}, "sites": [["Cs", "2a", 0, 0, 0], ["Co", "4d", 0, 0.5, 0.25], ["S", "4e", 0, 0, 0.3442]], "relaxed_in": "r²SCAN", "starting_structure": "a calculated one from the Materials Project"}, "ground_state": {"method": "r²SCAN", "program": "dft", "energy_above_hull_meV_per_atom": 46, "magnetic_order": "antiferromagnetic", "kind_of_order_is_decided_in_this_method": false}, "notes_on_the_results": {"notes": ["In the calculated order, spins are parallel out to 5.93 Å, and opposed in all of the Co–Co pairs at 7.39 Å and in none at 7.50 Å. The real crystal's pattern can be another.", "It isn't an altermagnet, since a translation takes one spin's atoms to the other's, which makes the two spins' bands the same at every k-point. None of the orders that were searched is one.", "The remaining notes are on the crystal's structure and ground state.", "The magnetic order is undecided, since the lowest states are too close to rank with confidence.", "The Co ions lie on a symmetry axis and, by a rough count from the net moment, may have their d level partly filled, and no run started from a Jahn–Teller distortion that alternates from ion to ion. So r²SCAN could have missed a gap that needs such a distortion, or an order of the orbitals or charges."]}}